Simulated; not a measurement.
{"formula": "TaFe2Pt", "space_group": "I-4m2", "property": "optical response and colour of a metal", "method": {"name": "r²SCAN", "program": "dft", "known_error": "In our tests on 21 metals, its reflectance near 633 nm missed the measured one by 4 percentage points in the median, but by 19 to 28 in copper, TiN and AuAl₂, and in an earlier test by 38 in VN."}, "notes": ["The spectrum is that of independent particles, without local fields or spin–orbit coupling. The free electrons' damping isn't calculated, but taken as 0.1 eV. The transitions between bands are smeared by 0.1 eV, and their lifetimes, which would smooth peaks and dips, are left out.", "A reflectance is a flat surface's at normal incidence, and the colour is that of its mirror reflection in daylight. They and ε are means over polarisations. The film is free-standing and has that mean ε, and the sunlight is AM1.5G. The sphere is far smaller than the wavelength, and a value for a range is a mean over photon energy. The dip is the lowest clear local minimum from 390 to 750 nm, and its place is only rough.", "These are the figures of the magnetic order that is given, and can change much with that order. The plasma energy and colour can be far off if the moments are false.", "The lowest plasmon is taken as the first energy at which ε₁ rises through zero with an ε₂ under 2, or under 5 if that zero is sharp. The strongest peak of energy loss can lie far higher. Over 8 eV ε₁ often grazes zero, so the plasmon can be many eV wide, and another zero could have counted. Its energy hasn't been tested against measurement.", "The remaining notes are on the crystal's structure and ground state.", "r²SCAN puts the magnetic metals Cr, Fe and Co too low in energy beside many of their compounds, so one that has been made can seem unstable, most of all where that element is among its competing phases.", "r²SCAN can give a metal moments that are too large, or that the real one lacks, and can choose the wrong order."], "values": {"unscreened_plasma_energy_of_free_electrons_eV": 4.35, "least_unscreened_plasma_energy_over_polarisations_eV": 4.04, "polarisation_of_plasmon_and_onset": "across c", "lowest_plasmon_eV": 14.05, "interband_onset_eV": null, "reflectance_percent": {"450 nm": 55, "550 nm": 52, "633 nm": 54, "650 nm": 55}, "permittivity_at_633_nm": {"ε1": 7.3, "ε2": 26}, "dip_in_reflectance": {"wavelength_nm": 540, "reflectance_percent": 51}, "interband_ε2": {"0.5 eV": 25, "0.75 eV": 28, "1 eV": 27, "1.25 eV": 23, "1.5 eV": 26, "2 eV": 25, "3 eV": 23, "5 eV": 11}, "colour_CIELAB": {"L*": 78, "a*": 2, "b*": -2, "C*": 3}, "sunlight_absorbed_by_an_opaque_piece_percent": 45, "daylight_through_a_10_nm_film_percent": 18, "width_of_hyperbolic_range_eV": 0.0, "absorption_of_a_small_sphere_in_water_um2_per_um3": {"400 to 700 nm": 9.3, "700 to 1350 nm": 4.0}, "mean_interband_ε2_from_800_to_2500_nm": 26}, "structure": {"cell": {"a": 3.766, "c": 7.927}, "sites": [["Ta", "2a", 0, 0, 0], ["Fe", "2b", 0, 0, 0.5], ["Fe", "2c", 0, 0.5, 0.25], ["Pt", "2d", 0, 0.5, 0.75]], "relaxed_in": "r²SCAN", "starting_structure": "a calculated one from the Alexandria database"}, "ground_state": {"method": "r²SCAN", "program": "dft", "energy_above_hull_meV_per_atom": 55, "magnetic_order": "ferromagnetic"}, "notes_on_the_results": {"notes": ["The free electrons' plasma energy is 4.35 eV (4.5 across c and 4.0 along c). The plasmon is given for light polarised across c, where the crystal conducts best. That polarisation's ε₁ first rises through zero at 0.84 eV, but with an ε₂ of 32 that is too damped to count as a plasmon. The lowest zero that is sharp, or has little loss, is the plasmon at 14.05 eV.", "Up to 8 eV, the mean ε₂ of the transitions between bands has local peaks of 28 at 0.8 eV and 29 at 1.7 eV. For light polarised across c, the ε₂ of the transitions between bands is already over 1 at 0.3 eV, the lowest energy that is looked at, so no onset is given. A clear window, in which it stays under 1 just above the plasmon, is looked for only where the plasmon lies under 5 eV.", "At 633 nm, depending on the polarisation, it reflects 56% across c and 51% along c, a contrast of 5 points.", "The absorption of a small sphere of it in water has no strong, clear peak between 0.5 and 5 eV, but rises to 46 μm² per μm³ by 5 eV. The sphere's plasmon needs ε₁ near −3.5 and a small ε₂.", "From 3.07 eV to 3.68 eV, ε₁ is negative for one polarisation and positive for another, and that is the widest of several such stretches. But to count as hyperbolic it has to be larger in size than ε₂ in both, and no such range is 0.05 eV wide. Within that stretch it comes nearest at 3.54 eV, where ε is −2.2 + 21i across c and 2.5 + 24i along c."]}, "run_times": {"this_property": ["r²SCAN single point with independent-particle optics (4 atoms, 3,888 k-points, 972-point k-mesh for the optics, 73 bands, k·p interpolation between the k-points, spin-polarised): 1.7 min on 4 vCPUs (Intel Xeon)."]}}